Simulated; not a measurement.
{"formula": "LaCoO3", "space_group": "R-3c", "property": "lattice thermal conductivity", "of": {"temperature_K": 300}, "method": {"name": "the phonons' Boltzmann equation by relaxation times, with three-phonon and isotope scattering but none by spins, and wave-like tunnelling between branches, on forces from r²SCAN+U", "program": "The DFT code and phono3py 4.13, with our own scripts for the force constants", "known_error": "In our tests near 300 K, some in PBEsol, crystals that were too anharmonic for this method or had imaginary modes came out at 0.3 to 4 times the measured value."}, "notes": ["Those differ slightly, which adds to the error of any difference between the runs, and can by itself fail a check.", "The forces are those of the ferrimagnetic state that was calculated, at 0 K. Heat that the spins carry is left out, and so is their scattering of phonons. That scattering would lower the lattice's part, above all where the spins are disordered. In our test at 300 K, MnF₂, MnO and MnTe, and NiO and Fe₂O₃ with a U, came out at 0.7 to 1.4 times their measured conductivities, but Cr₂O₃ at 3.4 times.", "Wavevectors q are in the reciprocal axes of the conventional cell.", "The remaining notes are on the crystal's structure and ground state.", "In a compound of low-spin Fe, Co or Ni without moments, the gap in r²SCAN+U can be too wide as well as too narrow."], "caution": "Some of these results are doubtful; see the notes after them.", "structure": {"cell": {"a": 5.436, "c": 13.083}, "sites": [["La", "6a", 0, 0, 0.25], ["Co", "6b", 0, 0, 0], ["O", "18e", 0.4491, 0, 0.25]], "relaxed_in": "r²SCAN+U (U = 2.3 eV on Co)", "starting_structure": "a calculated one from the Materials Project"}, "values": {"conductivity_W_per_m_K": null}, "ground_state": {"method": "r²SCAN+U", "program": "dft", "energy_above_hull_meV_per_atom": 0, "magnetic_order": "none"}, "notes_on_the_results": {"notes": ["The conductivity isn't settled, since the fitted force constants give imaginary phonons, among them a long sound wave of 19i cm⁻¹ at q = (1/12, 1/12, 0) (in the Brillouin zone of R-3c), with 51% of its kinetic energy on O, 35% on La and 14% on Co, so the crystal may be unstable at 0 K in this method, though the error from the fit or the k-points can be as large in a soft mode.", "With the imaginary modes simply left out, phono3py gives 2.1 W/(m K) at 300 K, as a mean over directions, with principal values from 1.9 to 2.4. That is by relaxation times and tunnelling, and without four-phonon scattering. It may be far off, and counts as no value. In our test in DFT, five real crystals with modes of up to 110i cm⁻¹ came out at 0.3 to 1.9 times their measured conductivities.", "A separate calculation of its harmonic spectrum, by frozen waves, found no imaginary mode at its own wavevectors.", "The remaining notes are on the crystal's structure and ground state.", "It has no moments but a trace, of 0.08 μB. Its two spins still fill differently shaped orbitals. That is a mixture of low and high spin, which this method can give near a spin crossover, and which may not be real."]}, "run_times": {"this_property": ["Drawing of randomly displaced supercells: 2 s on 4 vCPUs (AMD EPYC).", "r²SCAN+U single point, 96 runs (spin-polarised): from 24 s (30 atoms, 18 k-points) to 3.3 min (50 atoms, 12 k-points) on 16 vCPUs (AMD EPYC), summing to 81 min.", "r²SCAN+U single point, 4 runs (spin-polarised): from 5.3 min (40 atoms, 12 k-points) to 15 min (50 atoms, 12 k-points) on 16 vCPUs (AMD EPYC), summing to 41 min.", "PBEsol+U single point, 3 runs (10 atoms): from 7 s (108 k-points, spin-polarised) to 8 s (8×8×8 k-mesh) on 4 vCPUs (AMD EPYC), summing to 22 s.", "PBEsol+U relaxation (10 atoms, 196 k-points, 5 steps): 7 s on 4 vCPUs (AMD EPYC).", "PBEsol+U single point with band energies, 2 runs (10 atoms, 7×7×7 k-mesh): 7 s (bands at 8 k-points) and 9 s (bands at 117 k-points) on 4 vCPUs (AMD EPYC).", "PBEsol+U DFPT permittivity and Born charges with their ground state (10 atoms, 6×6×6 k-mesh, 6×6×6 k-mesh for the field's response in a reduced basis, 10×10×10 k-mesh for the sum of the electric susceptibility): 49 s on 16 vCPUs (AMD EPYC).", "phono3py, harmonic phonons, after a fit of force constants to given forces (10 atoms, 1,215 q-points): 18 s on 16 vCPUs (AMD EPYC).", "phono3py, phonon Boltzmann transport by relaxation times with three-phonon scattering, after a fit of force constants to given forces (10 atoms, 1,215 q-points): 1.9 min on 16 vCPUs (AMD EPYC).", "Together these used 33 vCPU-hours."]}}